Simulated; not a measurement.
{"property": "adsorption energy", "adsorbate": "SiHCl3", "adsorbate_name": "trichlorosilane", "adsorbate_formula": "HCl3Si", "surface": "bare RuAl(110)", "series": ["Adsorption of the chlorosilanes on bare RuAl(110), changing the number of Cl", "Adsorption of SiHCl3 on bare silicides and aluminides, changing the compound"], "definition": "The energy of the slab with one adsorbate, less those of the relaxed clean slab and the free adsorbate, so that a negative one means binding. It has no zero-point, thermal or spin–orbit term.", "method": "Plane-wave PAW DFT, with a dipole correction and Gaussian smearing of 0.2 eV, extrapolated to none. r²SCAN+rVV10 relaxed the slabs at a cutoff of 570 eV with a shifted 2×2 mesh, and their energies are single points with a Γ-centred 3×3 mesh. rev-vdW-DF2 and vdW-DF2 each relaxed the lowest structure and its references again, with no search of its own (so a looser form may be lower in it) and with the slab scaled to its own lattice, at 510 eV (570 for vdW-DF2). The free adsorbate is in a box, at Γ with 0.01 eV of smearing. The DFT code's cutoffs are the middle of a smooth edge, and its single points have its search for lower electronic states. The slab's runs have no spin, though r²SCAN+rVV10 would lower the clean one's free energy at this smearing by 0.04 eV by making it magnetic, which is probably an artefact.", "slab": "The slab was cut from the bulk crystal, with 4 atomic layers. The lowest 2 are held at the bulk's places. Its cell has 32 Ru and 32 Al, and one adsorbate on one side, which is 1.00 per nm².", "search": "The learned potential PET-MAD with D3 and another learned potential proposed poses from 208 starts and 48 further moves. DFT took a few steps in 12 trials, and went on to relax 5. The search was for the whole molecule, and didn't look for its reactions, whose products may lie much lower. Starts were put in contact, so a barrier may lie between the gas and a structure here.", "known_errors": "Against 16 measured energies of NH₃ and small organic molecules on Cu, Ag, Au and Pt, r²SCAN+rVV10 failed our check. It missed them by 0.22 eV on average (31% of their mean), always binding too strongly, and changes between like cases by 0.22 eV (42%). The other methods' errors in the energies were 11% in rev-vdW-DF2, 34% in vdW-DF2 and 55% in RPBE (4 cases). None of those adsorbates had Cl or Si. Against the RPA on its own structures, on Cu, Ru, Mo and TiN, r²SCAN+rVV10 bound molecules more strongly by 0.42 eV on average (44%, in 38 cases), and atoms and radicals by 0.45 eV (12%, in 17). rev-vdW-DF2 did so by 21% and 13%. In 70 random cases, two searches that were at least as thorough as this one differed by over 0.05 eV in five (by up to 1.2 eV, or about 50%), and in a sixth only one of them found a minimum with the molecule whole. So a lower structure is missed in a few per cent or more. In 25 cases, 1.3 to 2 times the area moved the energy by 0.02 eV on average (1%), and 0.19 at most. On ten metallic faces two more held layers moved CO's and O's energies by 0.06 eV on average (2%), and by 0.13 at most.", "adsorption_energy_eV": {"r²SCAN+rVV10": -0.9, "rev-vdW-DF2": -0.77, "vdW-DF2": -0.42}, "agreement": "The 3 functionals agree on the sign. They span 0.48 eV, or 53% of r²SCAN+rVV10's value.", "lower_product_from_another_start": {"about": "So in r²SCAN+rVV10 the whole adsorbate is at best metastable. The barrier to this wasn't calculated and may be high, and other products may lie lower.", "binding": "It is split into Cl2Si (bonded to the surface's Ru), H (bonded to the surface's Ru) and Cl (bonded to the surface's Al and Ru). Within the adsorbate 1 Si–H and 1 Si–Cl bonds opened.", "energy_from_the_same_zero_eV": {"r²SCAN+rVV10": -3.54, "rev-vdW-DF2": -3.22, "vdW-DF2": -1.95}}, "log10_of_the_desorption_rate_per_s": {"about": "Only an estimate, which takes the binding energy for the barrier. Its prefactor of 1e16 per second is assumed, and could be off by two or three powers of ten. Each 0.1 eV of error in the energy is about another, and r²SCAN+rVV10 mostly binds too strongly, so the true rate is probably higher, and may lie outside the range. A reaction may come first.", "150 °C": {"r²SCAN+rVV10": 5, "range_over_the_functionals": [5, 11]}, "300 °C": {"r²SCAN+rVV10": 8, "range_over_the_functionals": [8, 12]}}, "in_r²SCAN+rVV10": {"geometry": {"about": "A bond here is a distance within 0.4 Å of the sum of two covalent radii, or 0.3 Å with H.", "binding": "2 of its Cl are each bonded to 1 Ru of the surface.", "bonds_to_the_surface": {"adsorbate Cl (which had bonds to 1 Si) to surface Ru": {"ang": [2.59, 2.59], "bond_index_ICOBI": [0.17, 0.16]}}, "height_of_its_lowest_Cl_over_the_outermost_Al_and_Ru_ang": 2.68, "its_most_changed_bonds_free_and_adsorbed_ang": {"Si–Cl": [[2.03, 2.054], [2.03, 2.054], [2.03, 2.028]], "Si–H": [[1.466, 1.468]]}, "largest_move_in_the_slab_but_for_H_ang": {"Ru": 0.11}, "shortest_distance_to_its_periodic_images_ang": 7.42}, "parts_of_the_energy_eV": {"straining_the_slab": 0.08, "straining_the_adsorbate": 0.02, "joining_the_two_in_those_shapes": -1.0}, "rVV10's_term_within_the_whole_eV": -0.4, "bader_charges_e": {"net_on_the_adsorbate's_atoms": -0.04, "at_its_closest_bonds_before_and_after": {"adsorbate Cl (which had bonds to 1 Si)": [-0.77, -0.77], "surface Ru": [-1.84, -1.72]}}, "dipole_of_the_free_adsorbate_debye": 0.76, "work_function_clean_and_covered_eV": [4.82, 4.22], "d_band_centre_of_the_clean_site_from_the_fermi_level_eV": {"Ru": -0.92}, "vibrations": {"about": "Harmonic and unscaled. The slab is fixed but for atoms bonded to the adsorbate (unless 6.5 or more times as heavy as their partner), so some modes are partly the slab's. The zero-point change is with all of it fixed. The adsorbed list has only modes with over 12% of their kinetic energy on the adsorbate. Modes against the surface are rough, and those under 100 cm⁻¹ aren't listed.", "free_per_cm": [2303, 805, 803, 595, 593, 489, 250, 173, 173], "adsorbed_per_cm": [2273, 758, 746, 582, 546, 465, 234, 193, 188], "change_of_zero_point_energy_on_adsorption_eV": 0.01}, "other_relaxed_structures": [{"binding": "2 of its Cl are each bonded to 1 Ru of the surface.", "closest_bonds": ["adsorbate Cl (which had bonds to 1 Si) to surface Ru, 2.62 Å", "adsorbate Cl (which had bonds to 1 Si) to surface Ru, 2.62 Å"], "energy_from_the_same_zero_eV": -0.86}], "structure": {"about": "In Å, from the slab's nearest atom, with z along the outward normal.", "cell_ang": [[11.907, 0.0, 0.0], [-5.954, 8.42, 0.0], [0.0, 0.0, 27.0]], "adsorbate": ["Si 1.52 -0.87 3.24", "H 1.52 -2.25 2.73", "Cl 3.20 0.11 2.58", "Cl 1.52 -0.81 5.27", "Cl -0.16 0.12 2.58"], "nearest_atoms_of_the_slab": ["Ru 0.00 0.00 0.00", "Ru 3.05 0.00 0.00", "Al 1.52 -2.09 -0.15", "Al -1.46 2.12 -0.12", "Al 4.51 2.12 -0.12", "Al 4.52 -2.12 -0.12", "Al -1.47 -2.11 -0.12", "Ru 0.04 -4.21 -0.11", "Al 1.53 2.09 -0.13", "Ru 3.00 -4.21 -0.11", "Ru -2.96 0.01 -0.12", "Ru 6.01 0.00 -0.12"]}}, "as_the_other_functionals_relaxed_it": {"rev-vdW-DF2": {"lattice_longer_by_percent": 0.5, "bond_from_its_Cl_to_Ru_ang": 2.59}, "vdW-DF2": {"lattice_longer_by_percent": 2.7, "binding": "No atom of it is within bonding distance of the surface, and it has no ordinary hydrogen bond.", "distance_from_its_Cl_to_Ru_ang": 3.21}}, "orbital_levels_from_the_vacuum_eV": {"about": "An empty level within 1.2 eV of the vacuum is left out.", "r²SCAN+rVV10": {"free_adsorbate": {"highest_filled": -8.33}}}, "runs_below": "They are those on the slab with its adsorbate, and any that ran out of memory. The references' had like inputs, and are left out with their warnings. The first steps were stopped after six on purpose, which the DFT code can call a failure.", "run_times": ["relaxations with a learned potential, and not DFT (69 atoms): 24 s on one shared H100.", "search for poses with the learned potential PET-MAD-S 1.6.0 and D3 (69 atoms): 559 s on 16 vCPUs (AMD EPYC).", "r²SCAN+rVV10 first steps from several poses in the DFT code, 4 runs (69 atoms): 173 to 1,315 s each on 8 vCPUs (AMD EPYC, Intel Xeon).", "r²SCAN+rVV10 relaxation (69 atoms): 85 s on 8 vCPUs (AMD EPYC).", "r²SCAN+rVV10 forces at displaced structures, for vibrations, in the DFT code (69 atoms): 3,516 s on 8 vCPUs (Intel Xeon).", "r²SCAN+rVV10 single point, 3 runs (69 atoms): 632 to 737 s each on 8 vCPUs (Intel Xeon).", "rev-vdW-DF2 relaxation, 2 runs (69 atoms): 84 to 100 s each on 8 vCPUs (AMD EPYC).", "rev-vdW-DF2 single point, 2 runs (69 atoms): 73 to 90 s each on 8 vCPUs (Intel Xeon).", "vdW-DF2 relaxation, 2 runs (69 atoms): 188 to 455 s each on 8 vCPUs (Intel Xeon).", "vdW-DF2 single point, 2 runs (69 atoms): 80 to 101 s each on 8 vCPUs (AMD EPYC)."]}